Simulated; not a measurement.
{"formula": "Ti2VSi2", "space_group": "P4/mbm", "property": "electric field gradients and quadrupole couplings", "method": {"name": "r²SCAN", "program": "dft", "known_error": "In our tests on 74 crystals, none a known magnet or with a U, 83 quadrupole couplings lay typically 10% from the measured ones, but small ones can be far off, and in four salts with nearly degenerate d orbitals Fe's Mössbauer splittings were mostly 1.6 to 3 times too large."}, "notes": ["The gradients are for atoms at rest. Vzz is the tensor's principal value of largest size. A coupling is the size of eQVzz/h, for the isotope's tabulated quadrupole moment Q (Stone, IAEA, INDC(NDS)-0833, 2021)."], "caution": "Some of these results are doubtful; see the notes after them.", "structure": {"cell": {"a": 6.452, "c": 3.476}, "sites": [["Ti", "4g", 0.1721, 0.6721, 0], ["V", "2b", 0, 0, 0.5], ["Si", "4h", 0.3706, 0.8706, 0.5]], "relaxed_in": "r²SCAN", "starting_structure": "a calculated one from the Alexandria database"}, "values": {"sites": {"Ti": {"Vzz_1e21_V_per_m2": -1.22, "asymmetry": 0.99, "isotope": "49Ti", "quadrupole_coupling_size_MHz": 7.26, "highest_NQR_line_MHz": 1.39}, "V": {"Vzz_1e21_V_per_m2": 1.49, "asymmetry": 0.04, "Vzz_axis": "along c", "isotope": "51V", "quadrupole_coupling_size_MHz": 1.87, "highest_NQR_line_MHz": 0.402}, "Si": {"Vzz_1e21_V_per_m2": 1.51, "asymmetry": 0.95}}}, "ground_state": {"method": "r²SCAN", "program": "dft", "energy_above_hull_meV_per_atom": 56, "magnetic_order": "antiferromagnetic", "kind_of_order_is_decided_in_this_method": false}, "notes_on_the_results": {"notes": ["By Löwdin's projections, V's d orbitals hold 3.96 electrons, and dxy + dx²−y² − (dxz + dyz)/2 − dz² is +0.05, with z along the axis of Vzz. These counts move charge from anions to cations, so they compare only between sites with like neighbours, and to about 0.03 electron. A positive imbalance makes Vzz more positive, but uneven p orbitals, which aren't counted, often outweigh it.", "At Ti and Si, a coarser mesh of k-points may change the gradient by up to a quarter, or by 0.04 × 10²¹ V/m² where it is small.", "The gradients are those of the magnetic state, whose order, uneven filling of the orbitals or slight distortion can give a site a gradient or an asymmetry that the structure's symmetry forbids. Where it makes a site's atoms differ, the largest is given. Vzz runs from −1.22 to +1.19 at Ti. An NQR line leaves out the hyperfine field of that order, which would split it.", "Where the asymmetry is near 1, Vzz's sign and axis say little.", "The remaining notes are on the crystal's structure and ground state.", "The magnetic order is undecided, since the lowest states are too close to rank with confidence. Only some starts reach its moments, and DFT often gives such a metal moments that the real one lacks, so this one's may not be real."]}, "run_times": {"this_property": ["r²SCAN single point with electric field gradients, 2 runs (20 atoms, spin-polarised): 51 s (324 k-points) and 1.8 min (640 k-points) on 16 vCPUs (AMD EPYC).", "r²SCAN single point (20 atoms, 320 k-points, spin-polarised): 82 s on 16 vCPUs (AMD EPYC).", "Together these used 63 vCPU-minutes."]}}